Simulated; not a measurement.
{"material": "Hf0.5Zr0.5O2 with Zn on 3.12% of the cation sites and compensating vacancies on 1.56% of the O sites, stress-free", "wanted": "its permittivity, stiffness and piezoelectric constants", "series": ["Hf0.5Zr0.5O2 with 1 X on cation sites and 1 anion vacancy, in a cell of 32 formula units, stress-free: the element X changes", "Hf0.5Zr0.5O2 with n Zn on cation sites and n anion vacancies, in a cell of 32 formula units, stress-free: the number n changes"], "method": "Plane-wave PAW DFT in our DFT code, at 0 K, in a neutral periodic cell of 32 formula units, Zr16Hf15ZnO63, with a smooth cutoff centred at 570 eV (510 in HSE06). Structures were searched with the learned potential PET-MAD, and relaxed on the forces of r²SCAN+rVV10. The cations are in one fixed quasi-random arrangement. Vacancies and guest anions are on the lowest sites that a search of each stress-free phase found. The search for the tetragonal phase leans against forms in which Hf and Zr lose their eighth bond, so such a form can lie lower. The cell's edges are relaxed and its angles held, but for the monoclinic one. Values in r²SCAN, PBEsol, LDA and HSE06 are each relaxed again in that functional, on its own lattice. Gaps are between the last filled and the first empty level on four k-points that include Γ, after a search for lower electronic states. Optical permittivities and Born charges are by perturbation theory, on k-points that our DFT code refines. The ions' harmonic response, the stiffness and the Berry phases are by finite differences on the k-point (¼, ¼, ¼), and in HSE06 on those four points.", "definitions": "Permittivities are relative and at fixed strain, stiffnesses are at fixed field, and piezoelectric constants are the proper ones. All are those of one domain, with no part from moving walls, hopping defects or a change of phase. Axes 1, 2 and 3 are x, y and z, which lie along or near each cell's a, b and c. In the polar phase a is the long axis, and c points along the polarisation as counted from the fluorite structure. The tetragonal phase has a cell like the fluorite's, and its fourfold axis is that of its largest shift, which is usually a. d33f is along c, with the plane across it clamped. A mean is a third of the trace. The effective polar frequency is that at which one vibration with all the Born charges' strength would give the ions' part of the permittivity. The shifts are means along axis 3, for a field or a strain along it, and linearity is tested only there. Coordinations are Hoppe's effective ones.", "known_errors": ["Mean errors of r²SCAN+rVV10 against measurements at room temperature, with marks that were set beforehand: monoclinic and polar fluorites' static permittivity, 17% on 4 values (mark 25%); bulk yttria-stabilised zirconia's static permittivity, 21% on 4 values (mark 20%) and 44% on 1 change with doping, which misses; doped tetragonal and cubic films' static permittivity, 41% on 6 values (mark 25%), which misses; yttria-stabilised zirconia's optical permittivity, 9% on 1 value (mark 10%).", "For HfO2 and its alloys alone, the sizes were off by these amounts: static permittivity −31 to +145% (8 values).", "For ZrO2 and its alloys alone, the sizes were off by these amounts: static permittivity −11 to +27% (6 values); optical permittivity +9% (1 value).", "Laboratories differ by up to about half on these permittivities. Stiffnesses, piezoelectric constants, strained films and uncompensated vacancies weren't checked against measurements.", "Against denser k-meshes, in one or two doped cells, the semilocal permittivities, stiffnesses and e33 moved by 0.2% at most, and the shears' e by under 2%, but the one k-point splits tetragonal HfO2's two equal principal values by up to 6%.", "In 16 polar cells VASP, along our DFT code's patterns of shifts, differed on average by 2.9% in the ions' part of ε33, 3.7% in e33 and 0.6% in C33.", "In 3 doped hafnias, the standard deviation between two or three quasi-random arrangements was 0 to 2% in the monoclinic phase's mean static permittivity, 1 to 5% in the polar one's, 18 to 39% in the tetragonal one's and 7 to 43% in e33.", "In 5 doped zirconias, the standard deviation between two or three quasi-random arrangements was 0 to 1% in the monoclinic phase's mean static permittivity, 1 to 10% in the polar one's, 2 to 7% in the tetragonal one's and 3 to 32% in e33."], "doubts": ["Some of these results are doubtful; see the notes after them."], "phases": {"polar orthorhombic (Pca2₁)": {"mean_static_permittivity": {"r²SCAN+rVV10": 23.0, "r²SCAN": 23.7, "PBEsol": 24.3, "LDA": 23.0, "HSE06": 22.8}, "static_permittivity_11_22_33": {"r²SCAN+rVV10": [19.9, 24.4, 24.9], "r²SCAN": [20.3, 25.3, 25.5], "PBEsol": [21.1, 26.3, 25.7], "LDA": [20.0, 24.7, 24.3], "HSE06": [19.6, 24.2, 24.5]}, "mean_optical_permittivity": {"r²SCAN+rVV10": 4.86, "r²SCAN": 4.83, "PBEsol": 5.29, "LDA": 5.29, "HSE06": 4.51}, "e33_C_per_m2": {"r²SCAN+rVV10": -1.39, "r²SCAN": -1.22, "PBEsol": -1.31, "LDA": -1.51, "HSE06": -1.19}, "e31_C_per_m2": {"r²SCAN+rVV10": -1.53, "r²SCAN": -1.78, "PBEsol": -1.48, "LDA": -1.15, "HSE06": -1.83}, "e32_C_per_m2": {"r²SCAN+rVV10": -1.67, "r²SCAN": -1.65, "PBEsol": -1.59, "LDA": -1.56, "HSE06": -1.57}, "e15_C_per_m2": {"r²SCAN+rVV10": -0.21, "r²SCAN": -0.26, "PBEsol": -0.21, "LDA": -0.14, "HSE06": -0.28}, "e24_C_per_m2": {"r²SCAN+rVV10": 0.65, "r²SCAN": 0.64, "PBEsol": 0.69, "LDA": 0.71, "HSE06": 0.56}, "d33_pm_per_V": {"r²SCAN+rVV10": -2.0, "r²SCAN": -1.3, "PBEsol": -1.9, "LDA": -2.7, "HSE06": -1.2}, "d31_pm_per_V": {"r²SCAN+rVV10": -2.5, "r²SCAN": -3.8, "PBEsol": -2.5, "LDA": -1.0, "HSE06": -4.2}, "d32_pm_per_V": {"r²SCAN+rVV10": -2.8, "r²SCAN": -2.6, "PBEsol": -2.8, "LDA": -2.7, "HSE06": -2.2}, "d15_pm_per_V": {"r²SCAN+rVV10": -2.5, "r²SCAN": -3.3, "PBEsol": -2.6, "LDA": -1.6, "HSE06": -3.6}, "d24_pm_per_V": {"r²SCAN+rVV10": 7.7, "r²SCAN": 7.8, "PBEsol": 8.8, "LDA": 8.6, "HSE06": 6.5}, "d33f_pm_per_V": {"r²SCAN+rVV10": -3.61, "r²SCAN": -3.17, "PBEsol": -3.55, "LDA": -3.95, "HSE06": -3.01}, "C11_C22_C33_GPa": {"r²SCAN+rVV10": [368, 385, 385], "r²SCAN": [347, 384, 387], "PBEsol": [353, 369, 370], "LDA": [388, 388, 383], "HSE06": [343, 395, 397]}, "C23_C13_C12_GPa": {"r²SCAN+rVV10": [128, 112, 142], "r²SCAN": [127, 104, 132], "PBEsol": [125, 111, 138], "LDA": [134, 127, 157], "HSE06": [129, 100, 130]}, "C44_C55_C66_GPa": {"r²SCAN+rVV10": [85, 84, 121], "r²SCAN": [83, 79, 116], "PBEsol": [79, 79, 114], "LDA": [83, 86, 123], "HSE06": [86, 78, 117]}, "Hill_bulk_and_shear_moduli_GPa": {"r²SCAN+rVV10": [211, 106], "r²SCAN": [204, 104], "PBEsol": [204, 100], "LDA": [221, 106], "HSE06": [205, 105]}, "gap_eV": {"r²SCAN+rVV10": 3.95, "r²SCAN": 4.02, "PBEsol": 3.55, "LDA": 3.52, "HSE06": 5.2}, "lattice_constants_A": {"r²SCAN+rVV10": [5.243, 5.038, 5.076], "r²SCAN": [5.26, 5.049, 5.091], "PBEsol": [5.236, 5.033, 5.069], "LDA": [5.19, 4.995, 5.027], "HSE06": [5.251, 5.045, 5.084]}, "what_explains_them_in_r²SCAN+rVV10": {"volume_per_cation_site_A3": 33.52, "density_g_per_cm3": 8.065, "by_element": {"Zn": {"coordination": 5.0, "bond_A": 2.085, "bader_charge_e": 1.37, "mean_born_charge_e": 2.4, "shift_against_O_pm_per_MV_per_cm": 1.29, "shift_against_O_pm_per_percent_of_strain": -2.56}, "Hf": {"coordination": 6.7, "bond_A": 2.127, "bader_charge_e": 2.73, "mean_born_charge_e": 5.22, "shift_against_O_pm_per_MV_per_cm": 0.79, "shift_against_O_pm_per_percent_of_strain": -0.97}, "Zr": {"coordination": 6.7, "bond_A": 2.143, "bader_charge_e": 2.69, "mean_born_charge_e": 5.3, "shift_against_O_pm_per_MV_per_cm": 0.86, "shift_against_O_pm_per_percent_of_strain": -1.05}, "O": {"coordination": 3.4, "bond_A": 2.133, "bader_charge_e": -1.35, "mean_born_charge_e": -2.63}}, "largest_shear_stress_that_the_held_shape_leaves_GPa": 0.7, "anions'_mean_polar_shift_A": 0.272, "vacancies'_and_guest_anions'_sites": [{"what": "anion vacancy", "bonded_sites": ["Hf", "Zn", "Zr"], "nearest_dopant_A": 2.0}], "effective_polar_frequency_per_cm": 305, "ions'_part_of_the_permittivity_33": {"linear": 20.1, "between fields of ±1 MV/cm": 20.1}, "with_the_ions_clamped": {"e33_C_per_m2": 0.6, "C33_GPa": 431}, "ions'_part_of_e33_C_per_m2": {"linear": -1.99, "between strains of ±0.5%": -1.99}}}, "tetragonal (P4₂/nmc)": {"mean_static_permittivity": {"r²SCAN+rVV10": 55.2, "r²SCAN": 71.4, "PBEsol": 61.0, "LDA": 44.5, "HSE06": 34.5}, "static_permittivity's_principal_values": {"r²SCAN+rVV10": [19.0, 70.9, 75.7], "r²SCAN": [19.2, 74.6, 120.4], "PBEsol": [20.3, 77.0, 85.8], "LDA": [20.3, 53.2, 59.9], "HSE06": [20.3, 38.8, 44.3]}, "mean_optical_permittivity": {"r²SCAN+rVV10": 4.89, "r²SCAN": 4.86, "PBEsol": 5.33, "LDA": 5.36, "HSE06": 4.53}, "Hill_bulk_and_shear_moduli_GPa": {"r²SCAN+rVV10": [169, 56]}, "gap_eV": {"r²SCAN+rVV10": 4.52, "r²SCAN": 4.54, "PBEsol": 4.07, "LDA": 4.05, "HSE06": 5.7}, "lattice_constants_A": {"r²SCAN+rVV10": [5.182, 5.069, 5.069], "r²SCAN": [5.207, 5.082, 5.082], "PBEsol": [5.169, 5.063, 5.062], "LDA": [5.099, 5.021, 5.02], "HSE06": [5.185, 5.089, 5.082]}, "share_of_Hf_and_Zr_with_eight_bonds_of_those_that_vacancies_allow": {"r²SCAN+rVV10": 0.96, "r²SCAN": 0.85, "PBEsol": 1.0, "LDA": 1.0, "HSE06": 0.48}, "what_explains_them_in_r²SCAN+rVV10": {"volume_per_cation_site_A3": 33.29, "density_g_per_cm3": 8.123, "by_element": {"Zn": {"coordination": 3.6, "bond_A": 1.97, "bader_charge_e": 1.36, "mean_born_charge_e": 2.32, "shift_against_O_pm_per_MV_per_cm": 3.87}, "Hf": {"coordination": 6.5, "bond_A": 2.131, "bader_charge_e": 2.73, "mean_born_charge_e": 5.27, "shift_against_O_pm_per_MV_per_cm": 3.03}, "Zr": {"coordination": 6.6, "bond_A": 2.152, "bader_charge_e": 2.7, "mean_born_charge_e": 5.38, "shift_against_O_pm_per_MV_per_cm": 2.91}, "O": {"coordination": 3.3, "bond_A": 2.138, "bader_charge_e": -1.36, "mean_born_charge_e": -2.66}}, "largest_shear_stress_that_the_held_shape_leaves_GPa": 0.2, "anions'_mean_tetragonal_shift_along_a_b_c_A": [0.26, 0.03, 0.01], "vacancies'_and_guest_anions'_sites": [{"what": "anion vacancy", "bonded_sites": ["Hf", "Hf", "Zn", "Zr"], "nearest_dopant_A": 2.1}], "effective_polar_frequency_per_cm": 184, "ions'_part_of_the_permittivity_33": {"linear": 67.2, "between fields of ±1 MV/cm": 71.3}}}, "monoclinic (P2₁/c)": {"mean_static_permittivity": {"r²SCAN+rVV10": 18.4, "r²SCAN": 18.7, "PBEsol": 19.3, "LDA": 18.3, "HSE06": 18.0}, "static_permittivity's_principal_values": {"r²SCAN+rVV10": [15.3, 19.2, 20.5], "r²SCAN": [15.7, 19.6, 20.9], "PBEsol": [16.1, 20.1, 21.7], "LDA": [15.2, 19.1, 20.6], "HSE06": [15.4, 18.7, 19.9]}, "mean_optical_permittivity": {"r²SCAN+rVV10": 4.7, "r²SCAN": 4.66, "PBEsol": 5.09, "LDA": 5.1, "HSE06": 4.35}, "Hill_bulk_and_shear_moduli_GPa": {"r²SCAN+rVV10": [185, 93]}, "gap_eV": {"r²SCAN+rVV10": 4.25, "r²SCAN": 4.27, "PBEsol": 3.71, "LDA": 3.7, "HSE06": 5.43}, "lattice_constants_A": {"r²SCAN+rVV10": [5.284, 5.116, 5.195], "r²SCAN": [5.315, 5.139, 5.193], "PBEsol": [5.29, 5.119, 5.182], "LDA": [5.233, 5.072, 5.151], "HSE06": [5.313, 5.142, 5.179]}, "what_explains_them_in_r²SCAN+rVV10": {"angles_deg": [90.0, 90.0, 99.3], "volume_per_cation_site_A3": 34.64, "density_g_per_cm3": 7.804, "by_element": {"Zn": {"coordination": 5.5, "bond_A": 2.118, "bader_charge_e": 1.37, "mean_born_charge_e": 2.45, "shift_against_O_pm_per_MV_per_cm": 0.76}, "Hf": {"coordination": 6.7, "bond_A": 2.124, "bader_charge_e": 2.72, "mean_born_charge_e": 5.16, "shift_against_O_pm_per_MV_per_cm": 0.52}, "Zr": {"coordination": 6.6, "bond_A": 2.136, "bader_charge_e": 2.68, "mean_born_charge_e": 5.23, "shift_against_O_pm_per_MV_per_cm": 0.54}, "O": {"coordination": 3.4, "bond_A": 2.131, "bader_charge_e": -1.35, "mean_born_charge_e": -2.6}}, "largest_shear_stress_that_the_held_shape_leaves_GPa": 0.6, "vacancies'_and_guest_anions'_sites": [{"what": "anion vacancy", "bonded_sites": ["Hf", "Zn", "Zr"], "nearest_dopant_A": 2.1}], "effective_polar_frequency_per_cm": 346, "ions'_part_of_the_permittivity_33": {"linear": 14.4, "between fields of ±1 MV/cm": 14.4}}}}, "changes": {"from": "Hf0.5Zr0.5O2, stress-free", "the polar phase's mean static permittivity": {"r²SCAN+rVV10": 0.1, "r²SCAN": 0.1, "PBEsol": 0.1, "LDA": 0.3, "HSE06": 0.1, "methods_agree_on_the_sign": "too close to tell"}, "the polar phase's e33, in C/m²": {"r²SCAN+rVV10": 0.13, "r²SCAN": 0.15, "PBEsol": 0.13, "LDA": 0.1, "HSE06": 0.16, "methods_agree_on_the_sign": "yes"}, "the polar phase's d33 with its plane clamped, in pm/V": {"r²SCAN+rVV10": 0.27, "r²SCAN": 0.31, "PBEsol": 0.27, "LDA": 0.21, "HSE06": 0.31, "methods_agree_on_the_sign": "yes"}, "the tetragonal phase's mean static permittivity": {"r²SCAN+rVV10": -5.0, "r²SCAN": -5.9, "PBEsol": -2.4, "LDA": -1.7, "HSE06": -28.4, "methods_agree_on_the_sign": "yes"}, "the monoclinic phase's mean static permittivity": {"r²SCAN+rVV10": -0.1, "r²SCAN": -0.1, "PBEsol": -0.1, "LDA": -0.2, "HSE06": -0.1, "methods_agree_on_the_sign": "too close to tell"}}, "r²SCAN+rVV10_structure_of_the_polar_phase": {"cell_A": [[10.486, 0.0, 0.0], [0.0, 10.076, 0.0], [0.0, 0.0, 10.152]], "fractional_positions": {"Zn": "0.9677 0.9784 0.9802", "Hf": "0.9831 0.9907 0.5038; 0.0161 0.7616 0.2501; 0.9831 0.4953 0.5027; 0.0156 0.2578 0.7478; 0.7337 0.7594 0.5000; 0.7326 0.2576 0.5001; 0.5161 0.7583 0.7495; 0.5163 0.7603 0.2518; 0.4892 0.4944 0.9987; 0.4835 0.4920 0.4983; 0.5182 0.2594 0.7489; 0.2634 0.9886 0.2529; 0.2315 0.7610 0.0034; 0.2324 0.7596 0.5020; 0.2522 0.2626 0.9886", "Zr": "0.0134 0.7607 0.7542; 0.9864 0.4875 0.9994; 0.0102 0.2633 0.2658; 0.7660 0.9915 0.7489; 0.7728 0.9896 0.2468; 0.7353 0.7581 0.0021; 0.7658 0.4904 0.7516; 0.7658 0.4940 0.2495; 0.7384 0.2539 0.0021; 0.4834 0.9896 0.0012; 0.4833 0.9897 0.5016; 0.5172 0.2574 0.2506; 0.2612 0.9892 0.7563; 0.2651 0.4970 0.7474; 0.2652 0.4936 0.2459; 0.2361 0.2575 0.4995", "O": "0.8598 0.8489 0.8684; 0.8823 0.8533 0.6221; 0.8682 0.8557 0.3758; 0.8791 0.8435 0.1266; 0.9353 0.5861 0.8204; 0.8165 0.5905 0.5697; 0.9340 0.5905 0.3216; 0.8156 0.5836 0.0653; 0.8698 0.3500 0.8752; 0.8831 0.3548 0.6244; 0.8655 0.3570 0.3785; 0.8889 0.3537 0.1280; 0.9327 0.0886 0.8027; 0.8134 0.0877 0.5635; 0.9369 0.0890 0.3237; 0.8387 0.0947 0.0724; 0.6124 0.8932 0.8754; 0.6321 0.8921 0.6249; 0.6169 0.8938 0.3755; 0.6333 0.8958 0.1254; 0.6812 0.6578 0.8190; 0.5663 0.6595 0.5685; 0.6834 0.6610 0.3202; 0.5665 0.6596 0.0741; 0.6180 0.3933 0.8749; 0.6333 0.3936 0.6243; 0.6159 0.3941 0.3757; 0.6371 0.3924 0.1241; 0.6811 0.1585 0.8218; 0.5663 0.1592 0.5713; 0.6866 0.1607 0.3181; 0.5696 0.1561 0.0714; 0.3647 0.8548 0.8770; 0.3811 0.8543 0.6273; 0.3663 0.8534 0.3764; 0.3843 0.8555 0.1265; 0.4345 0.5917 0.8202; 0.3178 0.5910 0.5682; 0.4332 0.5893 0.3174; 0.3159 0.5863 0.0661; 0.3725 0.3595 0.8695; 0.3854 0.3557 0.6223; 0.3647 0.3571 0.3710; 0.3907 0.3565 0.1192; 0.4277 0.0964 0.8259; 0.3149 0.0896 0.5734; 0.4322 0.0896 0.3211; 0.3049 0.0908 0.0725; 0.1136 0.8927 0.8828; 0.1312 0.8950 0.6286; 0.1165 0.8944 0.3804; 0.1384 0.8861 0.1342; 0.1830 0.6618 0.8227; 0.0687 0.6593 0.5731; 0.1846 0.6590 0.3237; 0.0720 0.6477 0.0793; 0.1219 0.3942 0.8747; 0.1337 0.3940 0.6238; 0.1148 0.3984 0.3751; 0.1343 0.3573 0.1214; 0.1776 0.1584 0.8293; 0.0660 0.1617 0.5673; 0.1799 0.1583 0.3175"}}, "notes_on_the_results": {"doubts": ["In HSE06 the tetragonal cell has distorted with the cell's own period, and only 48% of the Hf and Zr that could have eight bonds keep them. That can halve its permittivity. The other methods are in a less distorted form.", "The methods disagree widely on the tetragonal phase's mean static permittivity: from 34.5 to 71.4."]}, "run_times": ["one phase's search with PET-MAD, and its r²SCAN+rVV10 relaxations in our DFT code, 6 runs (95 atoms): 557 to 2,485 s each on 4 vCPUs (AMD EPYC).", "r²SCAN+rVV10 relaxations and responses to fields and strains, for 3 phases, in our DFT code (95 atoms): 3,575 s on 16 vCPUs (AMD EPYC).", "the phases relaxed again in r²SCAN, in our DFT code, with steps from PET-MAD (95 atoms): 192 s on 8 vCPUs (AMD EPYC).", "r²SCAN relaxations and responses to fields and strains, for 3 phases, in our DFT code (95 atoms): 1,634 s on 16 vCPUs (AMD EPYC).", "the phases relaxed again in PBEsol, in our DFT code, with steps from PET-MAD (95 atoms): 108 s on 8 vCPUs (AMD EPYC).", "PBEsol relaxations and responses to fields and strains, for 3 phases, in our DFT code (95 atoms): 1,177 s on 16 vCPUs (Intel Xeon).", "the phases relaxed again in LDA, in our DFT code, with steps from PET-MAD (95 atoms): 232 s on 8 vCPUs (AMD EPYC).", "LDA relaxations and responses to fields and strains, for 3 phases, in our DFT code (95 atoms): 1,173 s on 16 vCPUs (AMD EPYC).", "HSE06 relaxations and responses to fields and strains, for 3 phases, in our DFT code (95 atoms): 424 s on one H200."]}